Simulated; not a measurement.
{"formula": "NiCu3", "space_group": "Cmmm", "property": "surface energy and work function", "of": {"face": "(1 1 0)", "terminations": ["NiCu, with 2 Cu at 2.04 Å beneath it as cut", "2 Cu, with NiCu at 2.04 Å beneath it as cut"]}, "method": {"name": "r²SCAN on a slab", "program": "dft", "known_error": "In our r²SCAN tests, work functions were 0.2 eV too low on average and up to 0.7 (37 faces of 16 crystals), and five elements' mean surface energies within 21% of measurement; compounds' are untested."}, "notes": ["The slab has no spin, so any moment that Ni would take up at the face is left out.", "The surface stress is rough: in our test on one face of a metal, it went from 0.8 to 1.9 N/m with the mesh and the thickness.", "The cut breaks 27.6 Cu–Cu (2.50 to 2.52 Å) and 27.6 Ni–Cu (2.50 to 2.52 Å) bonds per nm², for the two new faces together.", "The slab's two sides differ, so its energy and stress are their means, and any pair of numbers is in the order of the terminations.", "The slab is bare and stoichiometric. A learned potential (PET-OMat) chose its cut and starting positions, from which r²SCAN relaxed it, with its middle held. A reconstruction may have been missed, and no other thickness was tried."], "values": {"mean_surface_energy_J_per_m2": 1.76, "work_function_eV": [4.99, 4.9], "mean_tensile_surface_stress_averaged_over_directions_N_per_m": 2.2, "outer_atoms_move_out_from_slab_middle_A": [{"Ni": -0.06, "Cu": 0.02}, {"Cu": -0.02}]}, "structure": {"cell": {"a": 5.038, "b": 7.007, "c": 2.521}, "sites": [["Ni", "2a", 0, 0, 0], ["Cu", "2b", 0.5, 0, 0], ["Cu", "4f", 0.25, 0.25, 0.5]], "relaxed_in": "r²SCAN", "starting_structure": "a calculated one from the Alexandria database", "slab": {"atoms": 16, "thickness_A": 16.4, "surface_cell": {"a": 2.52, "b": 4.32, "gamma": 90.0}}}, "ground_state": {"method": "r²SCAN", "program": "dft", "energy_above_hull_meV_per_atom": 24, "magnetic_order": "none"}, "run_times": {"this_property": ["The learned potential PET-OMat, first guess at the structure, which DFT may not use (4 atoms): 7 s on 4 vCPUs (AMD EPYC).", "The learned potential PET-OMat, screening and relaxations of candidate slabs, 4 runs (at most 112 atoms): from 23 s (1 face) to 78 s (12 faces) on 16 vCPUs, summing to 2.6 min.", "r²SCAN relaxation in a fixed cell, 4 runs (cell with vacuum): from 29 s (24 atoms, 81 k-points, 4 steps) to 80 s (48 atoms, 48 k-points, 5 steps) on 16 vCPUs (Intel Xeon), summing to 2.9 min.", "r²SCAN single point, 5 runs: from 25 s (8 atoms, 2,288 k-points) to 81 s (48 atoms, 88 k-points, cell with vacuum) on 16 vCPUs (Intel Xeon), summing to 4.5 min.", "r²SCAN single point, 3 runs (4 atoms): from 31 s (4,394 k-points) to 75 s (4,598 k-points) on 4 vCPUs (Intel Xeon), summing to 2.6 min.", "Together these used 2.8 vCPU-hours.", "These runs were for 4 cuts of its faces together."]}}